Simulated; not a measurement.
{"formula": "C15H9NO4", "space_group": "P-1", "property": "electric field gradients and quadrupole couplings", "method": {"name": "r²SCAN+rVV10", "program": "dft", "known_error": "In our tests on 74 crystals, 83 quadrupole couplings of various elements lay typically 10% from the measured ones, and within 25% four times in five, though small ones can be far off."}, "notes": ["The gradients are for atoms at rest. Vzz is the tensor's principal value of largest size. A coupling is the size of eQVzz/h, for the isotope's tabulated quadrupole moment Q (Stone, IAEA, INDC(NDS)-0833, 2021). A site's number counts its element's sites in the structure's order.", "Our tests had no ²H, and no ¹⁴N in a molecule. Where water or a CH₃, NH₃ or NH₄ group turns, a measured coupling is an average, and can be far smaller."], "caution": "The crystal's structure or ground state is in some doubt; see the notes after the results.", "values": {"sites": {"C1": {"Vzz_1e21_V_per_m2": 3.1, "asymmetry": 0.26}, "C2": {"Vzz_1e21_V_per_m2": 3.42, "asymmetry": 0.3}, "C3": {"Vzz_1e21_V_per_m2": -4.09, "asymmetry": 0.25}, "C4": {"Vzz_1e21_V_per_m2": 2.68, "asymmetry": 0.07}, "C5": {"Vzz_1e21_V_per_m2": 3.15, "asymmetry": 0.12}, "C6": {"Vzz_1e21_V_per_m2": -3.46, "asymmetry": 0.56}, "C7": {"Vzz_1e21_V_per_m2": 3.59, "asymmetry": 0.07}, "C8": {"Vzz_1e21_V_per_m2": 2.95, "asymmetry": 0.35}, "C9": {"Vzz_1e21_V_per_m2": 1.68, "asymmetry": 0.25}, "C10": {"Vzz_1e21_V_per_m2": 2.22, "asymmetry": 0.25}, "C11": {"Vzz_1e21_V_per_m2": 3.11, "asymmetry": 0.19}, "C12": {"Vzz_1e21_V_per_m2": 3.42, "asymmetry": 0.18}, "C13": {"Vzz_1e21_V_per_m2": -3.08, "asymmetry": 0.63}, "C14": {"Vzz_1e21_V_per_m2": 3.92, "asymmetry": 0.16}, "C15": {"Vzz_1e21_V_per_m2": 3.11, "asymmetry": 0.26}, "H1": {"Vzz_1e21_V_per_m2": 2.83, "asymmetry": 0.04, "isotope": "2H", "quadrupole_coupling_size_MHz": 0.196, "highest_NQR_line_MHz": 0.149}, "H2": {"Vzz_1e21_V_per_m2": 2.9, "asymmetry": 0.06, "isotope": "2H", "quadrupole_coupling_size_MHz": 0.201, "highest_NQR_line_MHz": 0.153}, "H3": {"Vzz_1e21_V_per_m2": 2.83, "asymmetry": 0.07, "isotope": "2H", "quadrupole_coupling_size_MHz": 0.196, "highest_NQR_line_MHz": 0.15}, "H4": {"Vzz_1e21_V_per_m2": 2.82, "asymmetry": 0.06, "isotope": "2H", "quadrupole_coupling_size_MHz": 0.195, "highest_NQR_line_MHz": 0.149}, "H5": {"Vzz_1e21_V_per_m2": 2.81, "asymmetry": 0.07, "isotope": "2H", "quadrupole_coupling_size_MHz": 0.194, "highest_NQR_line_MHz": 0.149}, "H6": {"Vzz_1e21_V_per_m2": 2.71, "asymmetry": 0.08, "isotope": "2H", "quadrupole_coupling_size_MHz": 0.188, "highest_NQR_line_MHz": 0.145}, "H7": {"Vzz_1e21_V_per_m2": 2.9, "asymmetry": 0.07, "isotope": "2H", "quadrupole_coupling_size_MHz": 0.201, "highest_NQR_line_MHz": 0.154}, "H8": {"Vzz_1e21_V_per_m2": 2.8, "asymmetry": 0.03, "isotope": "2H", "quadrupole_coupling_size_MHz": 0.193, "highest_NQR_line_MHz": 0.147}, "H9": {"Vzz_1e21_V_per_m2": 2.89, "asymmetry": 0.04, "isotope": "2H", "quadrupole_coupling_size_MHz": 0.199, "highest_NQR_line_MHz": 0.152}, "O1": {"Vzz_1e21_V_per_m2": 15.2, "asymmetry": 0.58, "isotope": "17O", "quadrupole_coupling_size_MHz": 9.4, "highest_NQR_line_MHz": 2.66}, "O2": {"Vzz_1e21_V_per_m2": -22.0, "asymmetry": 0.67, "isotope": "17O", "quadrupole_coupling_size_MHz": 13.6, "highest_NQR_line_MHz": 3.8}, "O3": {"Vzz_1e21_V_per_m2": -22.1, "asymmetry": 0.7, "isotope": "17O", "quadrupole_coupling_size_MHz": 13.7, "highest_NQR_line_MHz": 3.8}, "O4": {"Vzz_1e21_V_per_m2": -16.3, "asymmetry": 0.07, "isotope": "17O", "quadrupole_coupling_size_MHz": 10.1, "highest_NQR_line_MHz": 3.02}, "N": {"Vzz_1e21_V_per_m2": -2.36, "asymmetry": 0.23, "Vzz_axis": "at 62° to its shortest bond (to O)", "isotope": "14N", "quadrupole_coupling_size_MHz": 1.17, "highest_NQR_line_MHz": 0.942}}}, "structure": {"cell": {"a": 6.427, "b": 7.262, "c": 12.426, "alpha": 101.72, "beta": 91.34, "gamma": 99.6}, "sites": [["C", "2i", 0.0078, 0.3282, 0.3309], ["C", "2i", 0.0371, 0.6175, 0.8544], ["C", "2i", 0.0514, 0.8303, 0.3485], ["C", "2i", 0.0535, 0.1331, 0.8604], ["C", "2i", 0.0914, 0.3873, 0.2372], ["C", "2i", 0.1173, 0.2715, 0.5158], ["C", "2i", 0.157, 0.9123, 0.182], ["C", "2i", 0.154, 0.3304, 0.4211], ["C", "2i", 0.1593, 0.2141, 0.6911], ["C", "2i", 0.2145, 0.8942, 0.2876], ["C", "2i", 0.2124, 0.7315, 0.6686], ["C", "2i", 0.2142, 0.1972, 0.7975], ["C", "2i", 0.2527, 0.6819, 0.8518], ["C", "2i", 0.281, 0.2796, 0.6045], ["C", "2i", 0.3418, 0.7376, 0.7599], ["H", "2i", 0.028, 0.4278, 0.0739], ["H", "2i", 0.0914, 0.1193, 0.9434], ["H", "2i", 0.2596, 0.4395, 0.2377], ["H", "2i", 0.2788, 0.9632, 0.131], ["H", "2i", 0.2813, 0.7708, 0.596], ["H", "2i", 0.319, 0.3885, 0.4138], ["H", "2i", 0.377, 0.924, 0.3203], ["H", "2i", 0.377, 0.2358, 0.8307], ["H", "2i", 0.5109, 0.7829, 0.7606], ["O", "2i", 0.0786, 0.8008, 0.4536], ["O", "2i", 0.3201, 0.6077, 0.0196], ["O", "2i", 0.4284, 0.2195, 0.0475], ["O", "2i", 0.4718, 0.3314, 0.6015], ["N", "2i", 0.3905, 0.69, 0.9476]], "relaxed_in": "r²SCAN+rVV10", "starting_structure": "a measured one from the Crystallography Open Database"}, "ground_state": {"method": "r²SCAN+rVV10", "program": "dft", "energy_above_hull_meV_per_atom": 369, "magnetic_order": "none"}, "notes_on_the_results": {"notes": ["By Löwdin's projections, N's p orbital along the axis of Vzz holds 1.13 electrons, and the two across it 1.06 each on average. These counts move charge from anions to cations, so they compare only between sites with like neighbours, and to about 0.03 electron. In our tests an imbalance of under 0.2 electron followed the gradient poorly.", "The remaining notes are on the crystal's structure and ground state.", "Its volume ends 8% smaller than in the measured structure from which it began. The calculation leaves out thermal and zero-point expansion.", "In our tests on crystals of molecules, so narrow a gap in r²SCAN+rVV10 was typically 25 to 40% narrower than HSE06's, which may itself be too narrow."]}, "run_times": {"this_property": ["r²SCAN+rVV10 single point with electric field gradients (58 atoms, 80 k-points): 28 s on 16 vCPUs (AMD EPYC).", "r²SCAN+rVV10 single point (58 atoms, 80 k-points): 41 s on 16 vCPUs (AMD EPYC).", "Together these used 18 vCPU-minutes."]}}